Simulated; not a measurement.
{"formula": "Rb2Ni2UTe4", "space_group": "P-1", "property": "magnetic ground state among collinear orders", "method": {"name": "r²SCAN+rVV10", "program": "dft", "known_error": "On compounds of Ce, Yb and the actinides in our tests, it told rightly whether a magnet has a net moment or is an antiferromagnet in 29 of 41, and gave moments to 30 of 43 that have no magnetic order. Its competing phases and elements may have used any of our builds. Put on one zero, their energies agreed within 0.13 meV per atom in nine of ten, but about one magnetic run in fifty ended in another state."}, "notes": ["The moments are spins alone, and a site's is that within a sphere whose radius is about 0.4 of its atom's shortest bond.", "A label such as Te1 counts that element's sites, in the structure's order.", "The values with spin–orbit coupling rest on a further run, with no atom moved and the spins started along c. All the others leave it out. A small change in an actinide's spin doesn't show that the coupling matters little.", "A partly filled 5f shell has several states in r²SCAN, and a calculation can end in one that is up to 0.1 eV per atom above the lowest, with another gap and another ranking of the magnetic orders. An order of the 5f electrons can distort a crystal far more here than it really does: in our tests it strained a cubic one by 3.5%.", "The moments on uranium are the spins alone, without the orbital moment, which opposes the spin and is usually as large or larger. The real moments on uranium, and their order, may be quite different, or they may vanish.", "r²SCAN's large moments can open a gap in a chalcogenide or pnictide of Fe, Co or Ni that is really a metal, as FeSe is, though a real gap may also be over twice as wide."], "caution": "Some of these results are doubtful; see the notes after them.", "values": {"magnetic_order": "antiferromagnetic", "kind_of_order_is_decided_in_this_method": true, "net_moment_μB_per_formula_unit": 0.0, "site_moments_μB": {"Ni": [0.87, -0.87], "U": [2.28, -2.28], "Te1": [0.05, -0.05]}, "with_spin_orbit": {"sizes_of_spin_moments_μB": {"Ni": 0.85, "U": 2.1}}, "without_it_on_the_same_k_points": {"sizes_of_spin_moments_μB": {"Ni": 0.87, "U": 2.28}}, "list_of_orders": [{"order": "spins opposed in none of the Ni–Ni pairs at 2.75 Å, all of the Ni–U pairs at 3.73 Å, all at 4.84 Å and none at 8.44 Å", "energy_meV_per_magnetic_atom": -0.5}, {"order": "Ni opposed to U (spins opposed in none of the Ni–Ni pairs at 2.75 Å, all of the Ni–U pairs at 3.73 Å, all at 4.84 Å and all at 8.44 Å)", "energy_meV_per_magnetic_atom": 0}, {"order": "the ground state's order (spins opposed in half of the Ni–Ni pairs at 2.75 Å, half of the Ni–U pairs at 3.73 Å, all at 4.84 Å and half at 8.44 Å)", "energy_meV_per_magnetic_atom": 12.5}, {"order": "spins opposed in all of the Ni–Ni pairs at 2.75 Å, all of the Ni–U pairs at 3.73 Å, none at 4.84 Å and all at 8.44 Å (0.6 μB on Ni)", "energy_meV_per_magnetic_atom": 36}]}, "structure": {"cell": {"a": 4.257, "b": 8.172, "c": 8.689, "alpha": 71.11, "beta": 89.65, "gamma": 75.16}, "sites": [["Rb", "2i", 0.1229, 0.7358, 0.5483], ["Ni", "2i", 0.2627, 0.3836, 0.0065], ["U", "1a", 0, 0, 0], ["Te", "2i", 0.2309, 0.5945, 0.1753], ["Te", "2i", 0.4673, 0.0593, 0.2309]], "relaxed_in": "r²SCAN+rVV10", "starting_structure": "a calculated one from the Alexandria database"}, "ground_state": {"method": "r²SCAN+rVV10", "program": "dft", "energy_above_hull_meV_per_atom": 55}, "notes_on_the_results": {"notes": ["By their coarse meshes of k-points, the list's energies can be several meV off.", "The crystal's relaxation began in space group C2/m with 9 atoms in the primitive cell, and didn't keep that symmetry.", "Spins are parallel out to 2.51 Å, and opposed in all of the Ni–Ni pairs at 3.09 Å and in all of the Ni–U pairs at 3.60 Å. The spins form alternating (100) layers, 1.1 to 1.9 Å apart.", "This is the lowest state found from 12 collinear starts. The list's distances and energies, per Ni or U atom, are from rougher runs with fewer k-points, on the structure to which parallel spins first relaxed. With the two compared states relaxed and with the full k-points, this state lies 0.6 meV per Ni or U atom below the state that parallel spins led to. The order that is lowest in the list ends 16.0 meV per Ni or U atom above this one. It seems to lack the change of structure that this one has. So that difference may be no coupling of the spins, and the pattern of the opposed spins is in doubt. Some spins of a parallel start turned over by themselves, so there is no relaxed parallel state to compare with. The list leaves out further states, from +33 up.", "This order ends lower than in the list, after a relaxation that strains the crystal by up to 1.1% and shifts atoms by up to 0.20 Å.", "The state that parallel spins led to gains 15.7 meV per Ni or U atom by a distortion that changes the crystal's symmetry, to which an opposed order led, and the comparison allows for that. Much of that gain may come from another filling of the f orbitals, and not from the atoms' moves.", "The ground state's band edges weren't searched for again with spin–orbit coupling, so its gap with that may be too wide."]}}